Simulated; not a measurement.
{"formula": "FrAtCl2", "space_group": "R-3m", "property": "band gap", "method": {"name": "HSE06, without phonons or spin–orbit coupling, but for the values that name the coupling", "program": "dft", "known_error": "We have no test against measurement on compounds of At, and in our tests on ten ionic halides to which it gave 4 to 6 eV, HSE06 was 1.1 to 2.6 eV narrower than the measured band gap."}, "notes": ["HSE06's band edges were sought on its k-mesh, at points where the ground state's bands lie at or near their edges, and where its own levels pointed to a narrower gap. So a place that symmetry doesn't fix is usually taken from those bands, and is only rough.", "The change that spin–orbit coupling makes to the gap is from HSE06 made self-consistent with it.", "Coordinates of k are in the reciprocal axes of the conventional cell.", "The remaining notes are on the crystal's structure and ground state.", "Nearly all the compounds of At and Fr from which the hull is built are copies of like elements' compounds, so a missing competing phase is likelier than usual.", "Spin–orbit coupling, left out unless a result names it, is strong in At. In our r²SCAN tests it raised four astatides' formation energies by 0.2 eV per At atom, lowered KAtF₄'s by as much, and narrowed the astatides' gaps by up to 0.9 eV."], "structure": {"cell": {"a": 6.352, "c": 12.566}, "sites": [["Fr", "3a", 0, 0, 0], ["At", "3b", 0, 0, 0.5], ["Cl", "6c", 0, 0, 0.2907]], "relaxed_in": "r²SCAN+rVV10", "starting_structure": "a guess, made by putting other elements into another crystal's structure, with its cell estimated from like compounds, by learned potentials and a fit to DFT's volumes"}, "values": {"band_gap_eV": 3.02, "gap_type": "indirect", "valence_top_at": "zone-boundary point k = (0, 0.5, 1)", "conduction_bottom_at": "near k = (0, 0, 0.64)", "least_direct_gap_eV": 3.43, "least_direct_gap_at": "near k = (0, 0.4, 1.25)", "band_gap_with_spin_orbit_eV": 2.64, "least_direct_gap_with_spin_orbit_eV": 2.95}, "ground_state": {"method": "r²SCAN+rVV10", "program": "dft", "energy_above_hull_meV_per_atom": 0, "band_gap_eV": 2.29, "band_gap_with_spin_orbit_eV": 1.94, "magnetic_order": "none"}, "run_times": {"this_property": ["HSE06 single point with band energies, 2 runs (4 atoms): 10 s (3×3×3 k-mesh, bands at 4 k-points) and 13 s (4×4×4 k-mesh, bands at 2 k-points) on 16 vCPUs (AMD EPYC).", "HSE06+SOC single point with band energies (4 atoms, 3×3×3 k-mesh, bands at 4 k-points): 4.6 min on 16 vCPUs (Intel Xeon).", "Together these used 80 vCPU-minutes."]}}